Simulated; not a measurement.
{"formula": "Ba2PdGa3", "space_group": "Fmmm", "property": "optical response and colour of a metal", "method": {"name": "r²SCAN", "program": "dft", "known_error": "In our tests on 21 metals, its reflectance near 633 nm missed the measured one by 4 percentage points in the median, but by 19 to 28 in copper, TiN and AuAl₂, and in an earlier test by 38 in VN."}, "notes": ["The spectrum is that of independent particles, without local fields or spin–orbit coupling. The free electrons' damping isn't calculated, but taken as 0.1 eV. The transitions between bands are smeared by 0.1 eV, and their lifetimes, which would smooth peaks and dips, are left out.", "The lowest plasmon is taken as the first energy at which ε₁ rises through zero with an ε₂ under 2, or under 5 if that zero is sharp. The strongest peak of energy loss can lie far higher. Over 8 eV ε₁ often grazes zero, so the plasmon can be many eV wide, and another zero could have counted. Its energy hasn't been tested against measurement."], "structure": {"cell": {"a": 8.884, "b": 10.007, "c": 15.184}, "sites": [["Ba", "8f", 0.25, 0.25, 0.25], ["Ba", "8h", 0, 0.2309, 0], ["Pd", "8i", 0, 0, 0.1654], ["Ga", "8i", 0, 0, 0.3333], ["Ga", "16n", 0.2442, 0, 0.4161]], "relaxed_in": "r²SCAN", "starting_structure": "a calculated one from the Alexandria database"}, "values": {"unscreened_plasma_energy_of_free_electrons_eV": 3.6, "least_unscreened_plasma_energy_over_polarisations_eV": 1.67, "polarisation_of_plasmon_and_onset": "along c", "lowest_plasmon_eV": 10.04, "interband_onset_eV": null, "reflectance_percent": {"450 nm": 37, "550 nm": 64, "633 nm": 66, "650 nm": 66}, "permittivity_at_633_nm": {"ε1": -8.2, "ε2": 10}, "dip_in_reflectance": {"wavelength_nm": 410, "reflectance_percent": 33}, "interband_ε2": {"0.5 eV": 36, "0.75 eV": 30, "1 eV": 25, "1.25 eV": 26, "1.5 eV": 22, "2 eV": 9.4, "3 eV": 6.2, "5 eV": 5.0}, "plasmonic_quality_−ε1/ε2_at_633_nm": 0.81, "colour_CIELAB": {"L*": 83, "a*": -5, "b*": 23, "C*": 24}, "sunlight_absorbed_by_an_opaque_piece_percent": 41, "daylight_through_a_10_nm_film_percent": 43, "width_of_hyperbolic_range_eV": 0.0, "absorption_of_a_small_sphere_in_water_um2_per_um3": {"400 to 700 nm": 31, "700 to 1350 nm": 4.9}, "mean_interband_ε2_from_800_to_2500_nm": 28}, "ground_state": {"method": "r²SCAN", "program": "dft", "energy_above_hull_meV_per_atom": 62, "magnetic_order": "none"}, "notes_on_the_results": {"notes": ["A reflectance is a flat surface's at normal incidence, and the colour is that of its mirror reflection in daylight. They and ε are means over polarisations. The film is free-standing, and the sunlight is AM1.5G. The sphere is far smaller than the wavelength, and a value for a range is a mean over photon energy. The dip is the lowest clear local minimum from 390 to 750 nm, and its place is only rough.", "The crystal is so anisotropic that the film is calculated from the whole tensor of ε, and not from its mean. The film's value is the daylight that passes through flat grains which are much wider than the wavelength, averaged over all their orientations, for unpolarised light that falls face on. A single crystal 10 nm thick would pass 40 to 49%, depending on its orientation. A film whose grains are far smaller than its thickness would pass 44%, by Bruggeman's effective medium. We haven't tested either model of the grains against a measured film, and grains of a size between them can give a value outside both.", "The free electrons' plasma energy is 3.60 eV (4.2 along a, 1.7 along b and 4.3 along c). The plasmon is given for light polarised along c, where the crystal conducts best. With the transitions between bands, the lowest plasmon lies at 10.04 eV, where that polarisation's ε₁ rises through zero and ε₂, with the free electrons' part, is 0.75.", "Up to 8 eV, the mean ε₂ of the transitions between bands has a local peak of 6.8 at 3.3 eV. For light polarised along c, the ε₂ of the transitions between bands is already over 1 at 0.3 eV, the lowest energy that is looked at, so no onset is given. A clear window, in which it stays under 1 just above the plasmon, is looked for only where the plasmon lies under 5 eV.", "At 633 nm, by axis, ε is −14 + 7.6i along a, 5.6 + 12i along b and −16 + 10i along c. Depending on the polarisation, it reflects 79% along a, 40% along b and 79% along c, a contrast of 39 points.", "Between 0.5 and 5 eV, a small sphere of it in water absorbs with its most prominent peak at 2.61 eV, where its cross-section for each volume is 61 μm² per μm³ and ε is −2.8 + 3.3i for the polarisation that absorbs most. By 5 eV that cross-section has risen further, to 81. The sphere's plasmon needs ε₁ near −3.5 and a small ε₂.", "From 0.38 eV to 5.91 eV, ε₁ is negative for one polarisation and positive for another. But to count as hyperbolic it has to be larger in size than ε₂ in both, and no such range is 0.05 eV wide. Within that stretch it comes nearest at 0.80 eV, where ε is −30 + 38i along a, 11 + 13i along b and −32 + 37i along c."]}, "run_times": {"this_property": ["r²SCAN single point with independent-particle optics (12 atoms, 192 k-points, 48-point k-mesh for the optics, 200 bands, k·p interpolation between the k-points): 92 s on 4 vCPUs (AMD EPYC)."]}}